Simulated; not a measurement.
{"formula": "BaMgMoF7", "space_group": "P2_1/c", "property": "refractive index and optical absorption", "method": {"name": "r²SCAN+U by independent particles, moved to HSE06's gap, without excitons, local fields, phonons or spin–orbit coupling", "program": "dft", "known_error": "We have no test on magnets, and in our tests on 54 other crystals with direct gaps over 1.2 eV, it missed the refractive index measured below the gap by 3% on average."}, "notes": ["In a magnet one shift for all transitions is crude, and those within an ion's own shell, which colour many such crystals, are missing.", "The onsets share the error of HSE06's gap. In our one test on a magnet of a 4d or 5d metal HSE06's gap was about 2 eV wider than the measured one, and in 44 magnetic insulators of 3d metals it missed by 0.7 eV on average.", "Coordinates of k are in the reciprocal axes of the conventional cell.", "The remaining notes are on the crystal's structure and ground state.", "The gap in r²SCAN+U may be too narrow, but a U on Mo or W can also open a gap in a crystal that is really a metal.", "r²SCAN+U can choose the wrong magnetic order, or give one to a crystal that really has none."], "caution": "Some of these results are doubtful; see the notes after them.", "values": {"refractive_index_at_long_wavelengths": 1.59, "electronic_permittivity": 2.52, "refractive_index_at_589_nm": 1.6, "refractive_index_at_589_nm_by_polarisation": {"at 37° from a": 1.59, "at 40° from c": 1.6, "along b": 1.61}, "birefringence_at_long_wavelengths": 0.012, "birefringence_at_589_nm": 0.013, "abbe_number": 62, "onset_of_direct_absorption_at_1_per_μm_eV": 6.74, "onset_above_band_gap_eV": 2.13, "onset_of_direct_absorption_at_10_per_μm_eV": 7.76, "direct_absorption_at_589_nm_per_μm": 0, "efficiency_of_an_ideal_solar_cell_0.5_μm_thick_by_direct_absorption_percent": 0.0}, "structure": {"cell": {"a": 5.609, "b": 10.058, "c": 9.766, "beta": 92.7}, "sites": [["Ba", "4e", 0.2355, 0.174, 0.004], ["Mg", "4e", 0.1866, 0.6095, 0.8089], ["Mo", "4e", 0.3065, 0.6103, 0.1829], ["F", "4e", 0.0128, 0.7172, 0.2473], ["F", "4e", 0.1014, 0.5394, 0.6318], ["F", "4e", 0.1277, 0.061, 0.6232], ["F", "4e", 0.2432, 0.698, 0.9908], ["F", "4e", 0.3684, 0.0437, 0.3764], ["F", "4e", 0.394, 0.5408, 0.3738], ["F", "4e", 0.4732, 0.7142, 0.7461]], "relaxed_in": "r²SCAN+U (U = 2.7 eV on Mo)", "starting_structure": "a calculated one from the Materials Project"}, "ground_state": {"method": "r²SCAN+U", "program": "dft", "energy_above_hull_meV_per_atom": 0, "magnetic_order": "antiferromagnetic", "kind_of_order_is_decided_in_this_method": false}, "notes_on_the_results": {"notes": ["Every transition is moved down by 0.49 eV, which makes the least direct gap 4.60 eV, as in HSE06. That is also its band gap.", "The transition across r²SCAN+U's least direct gap, at the zone-boundary point k = (0.5, 0, 0), is forbidden or nearly so: its Kane energy 2|p|²/m is under 0.01 eV. No transition at that point up to 3.0 eV higher has a mean Kane energy of 1 eV.", "Direct absorption that is under 1 per μm, but can still matter in a thick piece, begins at the least direct gap of 4.60 eV.", "Some polarisation reaches 1 per μm at 4.73 eV, but from 4.83 to 6.68 eV none does, and only at 6.86 eV do they all. The first polarisation lies at 14° from c and the last along b, 90° apart. In between, the strongest absorption falls back to 0.02 per μm, at 5.32 eV.", "Up to 12 eV, the mean ε₂, smoothed by 0.1 eV, has peaks of 2.8 at 8.6 eV and 3.1 at 10.3 eV.", "A weaker band lies below the main absorption, and the onset at 1 per μm may be either's.", "The remaining notes are on the crystal's structure and ground state.", "The magnetic order is undecided, since the lowest states are too close to rank with confidence.", "The gap depends on the order: in r²SCAN+U and on the same k-points, another state, with a net moment of 1.5 μB per formula unit, has a gap that is 0.06 eV narrower."]}, "run_times": {"this_property": ["HSE06 single point with band energies (40 atoms, 12 k-points, bands at 6 k-points, spin-polarised): 78 s on 16 vCPUs (AMD EPYC).", "PBEsol+U single point (40 atoms, 4 k-points, spin-polarised): 25 s on 4 vCPUs (AMD EPYC).", "HSE06 single point (40 atoms, 12 k-points, spin-polarised): 67 s on 16 vCPUs (AMD EPYC).", "r²SCAN+U single point with independent-particle optics (40 atoms, 72 k-points, 36-point k-mesh for the optics, 324 bands, k·p interpolation between the k-points, spin-polarised): 3.2 min on 16 vCPUs (AMD EPYC).", "r²SCAN+U single point with independent-particle optics (40 atoms, 72 k-points, 1 k-point for the optics, 115 empty bands, spin-polarised): 2.8 min on 16 vCPUs (AMD EPYC).", "Together these used 2.3 vCPU-hours."]}}